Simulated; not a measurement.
{"formula": "Nb5Sn2Ge", "space_group": "I4/mcm", "property": "optical response and colour of a metal", "method": {"name": "r²SCAN", "program": "dft", "known_error": "In our tests on 21 metals, its reflectance near 633 nm missed the measured one by 4 percentage points in the median, but by 19 to 28 in copper, TiN and AuAl₂, and in an earlier test by 38 in VN."}, "notes": ["The spectrum is that of independent particles, without local fields or spin–orbit coupling. The free electrons' damping isn't calculated, but taken as 0.1 eV. The transitions between bands are smeared by 0.1 eV, and their lifetimes, which would smooth peaks and dips, are left out.", "A reflectance is a flat surface's at normal incidence, and the colour is that of its mirror reflection in daylight. They and ε are means over polarisations. The film is free-standing and has that mean ε, and the sunlight is AM1.5G. The sphere is far smaller than the wavelength, and a value for a range is a mean over photon energy.", "The lowest plasmon is taken as the first energy at which ε₁ rises through zero with an ε₂ under 2, or under 5 if that zero is sharp. The strongest peak of energy loss can lie far higher. Over 8 eV ε₁ often grazes zero, so the plasmon can be many eV wide, and another zero could have counted. Its energy hasn't been tested against measurement."], "structure": {"cell": {"a": 10.638, "c": 5.184}, "sites": [["Nb", "4b", 0, 0.5, 0.25], ["Nb", "16k", 0.0706, 0.2173, 0], ["Sn", "8h", 0.169, 0.669, 0], ["Ge", "4a", 0, 0, 0.25]], "relaxed_in": "r²SCAN", "starting_structure": "a calculated one, made by putting other elements into a structure from the Materials Project or the Crystallography Open Database and relaxing it with the learned potential PET-OMat"}, "values": {"unscreened_plasma_energy_of_free_electrons_eV": 3.1, "least_unscreened_plasma_energy_over_polarisations_eV": 2.9, "polarisation_of_plasmon_and_onset": "along c", "lowest_plasmon_eV": 19.08, "interband_onset_eV": null, "reflectance_percent": {"450 nm": 49, "550 nm": 52, "633 nm": 55, "650 nm": 55}, "permittivity_at_633_nm": {"ε1": 1.1, "ε2": 23}, "interband_ε2": {"0.5 eV": 63, "0.75 eV": 53, "1 eV": 39, "1.25 eV": 32, "1.5 eV": 27, "2 eV": 22, "3 eV": 15, "5 eV": 9.4}, "colour_CIELAB": {"L*": 77, "a*": 0, "b*": 3, "C*": 3}, "sunlight_absorbed_by_an_opaque_piece_percent": 43, "daylight_through_a_10_nm_film_percent": 22, "width_of_hyperbolic_range_eV": 0.0, "absorption_of_a_small_sphere_in_water_um2_per_um3": {"400 to 700 nm": 13, "700 to 1350 nm": 4.6}, "mean_interband_ε2_from_800_to_2500_nm": 42}, "ground_state": {"method": "r²SCAN", "program": "dft", "energy_above_hull_meV_per_atom": 0, "magnetic_order": "none"}, "notes_on_the_results": {"notes": ["The free electrons' plasma energy is 3.10 eV (2.9 across c and 3.5 along c). The plasmon is given for light polarised along c, where the crystal conducts best. That polarisation's ε₁ first rises through zero at 2.06 eV, but with an ε₂ of 20 that is too damped to count as a plasmon. The lowest zero that is sharp, or has little loss, is the plasmon at 19.08 eV.", "Up to 8 eV, the mean ε₂ of the transitions between bands has a local peak of 11 at 6.2 eV. For light polarised along c, the ε₂ of the transitions between bands is already over 1 at 0.3 eV, the lowest energy that is looked at, so no onset is given. A clear window, in which it stays under 1 just above the plasmon, is looked for only where the plasmon lies under 5 eV.", "At 633 nm, by axis, ε is 2.3 + 23i across c and −1.4 + 21i along c.", "The absorption of a small sphere of it in water has no strong, clear peak between 0.5 and 5 eV, but rises to 51 μm² per μm³ by 5 eV. The sphere's plasmon needs ε₁ near −3.5 and a small ε₂.", "From 0.54 eV to 2.06 eV, ε₁ is negative for one polarisation and positive for another, and that is the widest of several such stretches. But to count as hyperbolic it has to be larger in size than ε₂ in both, and no such range is 0.05 eV wide. Within that stretch it comes nearest at 1.68 eV, where ε is 4.4 + 26i across c and −4.6 + 27i along c."]}, "run_times": {"this_property": ["r²SCAN single point with independent-particle optics (16 atoms, 192 k-points, 245 bands, k·p interpolation between the k-points): 3.4 min on 4 vCPUs (AMD EPYC)."]}}